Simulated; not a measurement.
{"formula": "Ca6AlSb2", "space_group": "P-62m", "property": "plasma frequency and Fermi velocity", "method": {"name": "r²SCAN+rVV10", "program": "The DFT code and BoltzTraP2 26.3.1", "known_error": "In our tests on 28 metals, its plasma frequencies missed the measured ones by 13% in the median and were mostly too high, most of all in the magnets Fe and FeSn, at 1.7 and 2.6 times the measured."}, "notes": ["BoltzTraP2 interpolated the bands from 160 irreducible k-points. The sums over the Fermi surface are at 300 K, without spin–orbit coupling. The plasma frequency is Drude's, unscreened. All electrons are taken to have one mean free path λ, which isn't calculated. Correlations that make electrons heavier are left out.", "These are the figures of the magnetic order that is given, and can change much with that order."], "caution": "The crystal's structure or ground state is in some doubt; see the notes after the results.", "structure": {"cell": {"a": 8.218, "c": 4.81}, "sites": [["Ca", "3f", 0.4116, 0, 0], ["Ca", "3g", 0.7497, 0, 0.5], ["Al", "1a", 0, 0, 0], ["Sb", "2d", "1/3", "2/3", 0.5]], "relaxed_in": "r²SCAN+rVV10", "starting_structure": "a calculated one from the Alexandria database"}, "values": {"plasma_frequency_eV": 1.26, "rms_fermi_velocity_1e5_m_per_s": 2.42, "resistivity_times_mean_free_path_1e-16_ohm_m2": 90.0, "lowest_plasma_frequency_eV": 1.1, "highest_plasma_frequency_eV": 1.54, "resistivity_times_mean_free_path_along_best_axis_1e-16_ohm_m2": 58.7, "resistivity_times_mean_free_path_along_worst_axis_1e-16_ohm_m2": 123, "spin_polarisation_of_current_percent": 93}, "ground_state": {"method": "r²SCAN+rVV10", "program": "dft", "energy_above_hull_meV_per_atom": 30, "magnetic_order": "ferromagnetic", "kind_of_order_is_decided_in_this_method": false}, "notes_on_the_results": {"notes": ["The plasma frequency is 1.10 eV in the ab plane and 1.54 along c, with a root mean square of 1.26.", "The resistivity times λ is 123 × 10⁻¹⁶ Ω m² in the ab plane and 58.7 along c, with a harmonic mean of 90.0.", "The mean plasma frequency is 1.24 eV for the majority spin and 0.23 eV for the minority spin, which add in squares. In these sums the two spins have 0.31 and 0.01 states per eV and atom, with root-mean-square velocities of 2.43 and 2.27 × 10⁵ m/s. With one relaxation time, the current's spin polarisation is 93%, in favour of the majority spin.", "The remaining notes are on the crystal's structure and ground state.", "The magnetic order is undecided, since a rougher run with opposed spins, which are slight within the atomic spheres, ended near or below parallel spins and wasn't followed up. DFT often gives a metal weak moments that the real one lacks, so this one's may not be real."]}, "run_times": {"this_property": ["r²SCAN+rVV10 single point with band energies, 5 runs (9 atoms, 360 k-points, spin-polarised): from 20 s (bands at 160 k-points) to 47 s (bands at 320 k-points) on 16 vCPUs (AMD EPYC), summing to 2.7 min.", "BoltzTraP2, band interpolation and Boltzmann transport, 3 runs (9 atoms, 11 bands): from 4 s (42 irreducible k-points) to 5 s (80 irreducible k-points) on 4 vCPUs (AMD EPYC), summing to 13 s.", "Together these used 44 vCPU-minutes."]}}